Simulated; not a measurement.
{"material": "amorphous Y₀.₇Ga₀.₃O₁.₅ on InAs", "family": "amorphous insulators on silicon, germanium and other cubic channels", "design": {"channel": "InAs", "host": "Y", "guest": "Ga", "share": 0.3, "nitrogen": 0}, "what": "one cell of amorphous Y₀.₇Ga₀.₃O₁.₅", "formula": "Ga12Y28O60", "method": "Quenched from the melt with the learned potential PET-MAD, which also gave the vibrations, and relaxed with its cell in r²SCAN (our DFT code). The gap with vibrations is from one snapshot, so its difference from the gap at rest is noisy. A gap is at Γ. It passes over one filled level for every 20 anions, and up to as many empty ones that are spread over fewer than ten atoms. The optical permittivity is from r²SCAN in VASP.", "check_against_measurements": {"summary": "This method failed its check, against internal photoemission from one group on 12 channels and photoemission from seven groups on silicon. Between channels, a change in the insulator's conduction edge over the channel's valence edge was 0.68 eV off (root mean square), where 0.5 was allowed and predicting no change gives 0.70. A change of insulator was 0.69 eV off for electrons, against 0.64, and 0.87 for holes, against 0.92. Without silica, both were about twice as far off as predicting no change. Against internal photoemission, the conduction edges of insulators other than silica lay 0.5 eV too low on silicon, on average, and 0.5 eV too high on germanium. Barriers for holes were 0.7 eV too high on average, and Al₂O₃'s and HfO₂'s on silicon 0.9 to 2.3 eV too high. Nine of the alloy channels weren't compared, SiGe among them. The channel's gap, which the barrier for electrons subtracts, is unchecked, as are the density, the permittivity and the bonds.", "properties": {}}, "caveats": ["By our own rule, a cell is partly crystallised if its cations' strongest Bragg peak is over half a perfect crystal's. Glassy ones have 0.15 to 0.4 of it, and some lie between.", "The hybrid's gaps of these glasses can miss those of real films by about 2 eV either way. Silica's is 9.9 eV against a measured 8.9 (Afanas'ev and Stesmans, 2000)."], "quench_ps": 13.8, "partly_crystallised": false, "density_g_cm3": 5.147, "optical_permittivity_zz": 3.791, "gap_ev": {"r2scan": 3.901, "hse06": 4.939, "dielectric_dependent_pbe0": 5.801, "dielectric_dependent_pbe0_with_vibrations": 5.489}, "cations": {"Ga": {"anions_around": 4.5, "median_bond_angstrom": 1.88}, "Y": {"anions_around": 6.643, "median_bond_angstrom": 2.318}}, "largest_force_left_ev_angstrom": 0.027, "structure_from_learned_potential": {"lattice_angstrom": [[11.242, 0.0, 0.0], [0.0, 11.242, 0.0], [0.0, 0.0, 11.242]], "sites_fractional": [["Ga", 0.7849, 0.1079, 0.4352], ["Ga", 0.3825, 0.5279, 0.0611], ["Ga", 0.6306, 0.5017, 0.908], ["Y", 0.3076, 0.8541, 0.8301], ["Y", 0.8508, 0.4521, 0.0981], ["O", 0.5211, 0.2018, 0.2716], ["O", 0.6509, 0.3888, 0.541], ["Y", 0.7784, 0.1435, 0.1722], ["O", 0.425, 0.586, 0.2011], ["O", 0.1629, 0.6973, 0.8571], ["O", 0.5325, 0.2004, 0.8962], ["O", 0.9814, 0.944, 0.5763], ["O", 0.2294, 0.8389, 0.6145], ["Ga", 0.6041, 0.2891, 0.3927], ["O", 0.1388, 0.9612, 0.7953], ["O", 0.0059, 0.3717, 0.6981], ["O", 0.9178, 0.0839, 0.3378], ["O", 0.7188, 0.2993, 0.0614], ["Y", 0.7197, 0.5262, 0.4048], ["O", 0.7045, 0.9923, 0.5241], ["Y", 0.3512, 0.5342, 0.8134], ["O", 0.9485, 0.789, 0.0374], ["Ga", 0.8806, 0.6378, 0.5791], ["O", 0.2342, 0.1984, 0.6581], ["Y", 0.5872, 0.7279, 0.6574], ["O", 0.6008, 0.0845, 0.0835], ["Y", 0.9853, 0.276, 0.3466], ["Y", 0.8154, 0.0028, 0.688], ["O", 0.1855, 0.8958, 0.0409], ["O", 0.4169, 0.0233, 0.7611], ["O", 0.4997, 0.2223, 0.5082], ["O", 0.9028, 0.8738, 0.8152], ["O", 0.8324, 0.8248, 0.274], ["Y", 0.5819, 0.9968, 0.9], ["O", 0.9661, 0.5507, 0.9774], ["Y", 0.2473, 0.5098, 0.2902], ["Y", 0.1744, 0.0359, 0.5669], ["Y", 0.5088, 0.0223, 0.5879], ["O", 0.6196, 0.6681, 0.3031], ["O", 0.2193, 0.5151, 0.0823], ["Y", 0.1671, 0.3588, 0.5765], ["O", 0.5142, 0.8688, 0.2438], ["O", 0.7648, 0.2619, 0.3493], ["O", 0.295, 0.1602, 0.0008], ["O", 0.8847, 0.0185, 0.0792], ["Y", 0.1753, 0.3191, 0.0573], ["Y", 0.3405, 0.8808, 0.3598], ["Y", 0.351, 0.2175, 0.805], ["O", 0.16, 0.932, 0.3794], ["O", 0.7242, 0.3873, 0.8309], ["Y", 0.3393, 0.2098, 0.3711], ["O", 0.2227, 0.3843, 0.8785], ["O", 0.1441, 0.2085, 0.4328], ["Ga", 0.6915, 0.2453, 0.9042], ["O", 0.4145, 0.6585, 0.9696], ["O", 0.4066, 0.7068, 0.7316], ["O", 0.9302, 0.6447, 0.733], ["O", 0.9969, 0.7001, 0.4782], ["O", 0.3304, 0.6728, 0.3779], ["Y", 0.3084, 0.6722, 0.5684], ["Y", 0.0544, 0.8066, 0.7001], ["Y", 0.9828, 0.8926, 0.386], ["O", 0.7042, 0.5768, 0.0363], ["O", 0.9936, 0.3029, 0.1509], ["O", 0.3106, 0.3278, 0.1951], ["O", 0.3519, 0.0382, 0.4742], ["Ga", 0.48, 0.4003, 0.5613], ["Y", 0.485, 0.2571, 0.0864], ["Y", 0.1147, 0.6904, 0.0573], ["Y", 0.8212, 0.7052, 0.9004], ["O", 0.3352, 0.4003, 0.4578], ["O", 0.845, 0.177, 0.5761], ["O", 0.2102, 0.5369, 0.667], ["O", 0.1014, 0.6473, 0.2477], ["O", 0.4964, 0.5757, 0.53], ["O", 0.3576, 0.0412, 0.2189], ["O", 0.4287, 0.3875, 0.7155], ["O", 0.7594, 0.115, 0.8388], ["O", 0.5628, 0.4356, 0.3261], ["Y", 0.0656, 0.5103, 0.8098], ["Ga", 0.4841, 0.5893, 0.3584], ["Ga", 0.3099, 0.0026, 0.0654], ["Y", 0.6638, 0.8422, 0.3831], ["O", 0.4852, 0.4302, 0.9719], ["O", 0.8716, 0.5139, 0.2783], ["O", 0.497, 0.8405, 0.5056], ["O", 0.6393, 0.9038, 0.7342], ["O", 0.8723, 0.4862, 0.5234], ["O", 0.6982, 0.834, 0.019], ["Ga", 0.0004, 0.5813, 0.3578], ["Ga", 0.5337, 0.0335, 0.2245], ["O", 0.7395, 0.7026, 0.5262], ["Ga", 0.8265, 0.8688, 0.1199], ["Y", 0.8168, 0.3493, 0.6519], ["Y", 0.019, 0.9571, 0.9501], ["Y", 0.5509, 0.7302, 0.1055], ["O", 0.6594, 0.625, 0.8045], ["O", 0.427, 0.912, 0.9881], ["O", 0.6829, 0.03, 0.3033], ["O", 0.0903, 0.4458, 0.3963]]}, "structure_after_r2scan": {"lattice_angstrom": [[11.055, 0.031, 0.399], [0.031, 11.136, 0.343], [0.399, 0.343, 11.258]], "sites_fractional": [["Ga", 0.8034, 0.0907, 0.4162], ["Ga", 0.3772, 0.5379, 0.058], ["Ga", 0.6269, 0.5138, 0.9111], ["Y", 0.3212, 0.8384, 0.864], ["Y", 0.818, 0.4686, 0.1277], ["O", 0.5419, 0.1999, 0.2798], ["O", 0.6502, 0.365, 0.547], ["Y", 0.8088, 0.1632, 0.1574], ["O", 0.4376, 0.568, 0.1938], ["O", 0.1627, 0.6681, 0.864], ["O", 0.5112, 0.2063, 0.9113], ["O", 0.9919, 0.9401, 0.5617], ["O", 0.2136, 0.8243, 0.5296], ["Ga", 0.6165, 0.2834, 0.3967], ["O", 0.166, 0.9295, 0.7661], ["O", 0.996, 0.3601, 0.7119], ["O", 0.9493, 0.0743, 0.328], ["O", 0.7106, 0.3168, 0.0551], ["Y", 0.7132, 0.5318, 0.4349], ["O", 0.703, 0.9976, 0.5179], ["Y", 0.3234, 0.5311, 0.821], ["O", 0.9478, 0.7996, 0.0294], ["Ga", 0.8737, 0.6368, 0.5942], ["O", 0.2115, 0.1892, 0.6846], ["Y", 0.5845, 0.7403, 0.667], ["O", 0.6331, 0.0989, 0.0693], ["Y", 0.9828, 0.2714, 0.3718], ["Y", 0.8208, 0.0039, 0.6763], ["O", 0.1889, 0.8702, 0.0189], ["O", 0.4185, 0.0231, 0.7746], ["O", 0.4889, 0.2202, 0.5101], ["O", 0.9162, 0.8859, 0.8043], ["O", 0.862, 0.8293, 0.2763], ["Y", 0.5776, 0.006, 0.9067], ["O", 0.9432, 0.5559, 0.993], ["Y", 0.247, 0.5118, 0.292], ["Y", 0.1697, 0.0424, 0.5817], ["Y", 0.5038, 0.0256, 0.5903], ["O", 0.6258, 0.6728, 0.3017], ["O", 0.2139, 0.5117, 0.0889], ["Y", 0.1664, 0.3583, 0.5904], ["O", 0.5196, 0.88, 0.2532], ["O", 0.7756, 0.2489, 0.3434], ["O", 0.2195, 0.1252, 0.0033], ["O", 0.9041, 0.0322, 0.0601], ["Y", 0.1585, 0.3061, 0.075], ["Y", 0.3462, 0.877, 0.3699], ["Y", 0.3271, 0.2048, 0.8245], ["O", 0.1996, 0.9304, 0.2551], ["O", 0.7066, 0.3983, 0.8233], ["Y", 0.3435, 0.2117, 0.3688], ["O", 0.1975, 0.3754, 0.8919], ["O", 0.1503, 0.2066, 0.45], ["Ga", 0.6766, 0.2527, 0.9063], ["O", 0.4044, 0.677, 0.9688], ["O", 0.3933, 0.7032, 0.7256], ["O", 0.9258, 0.6481, 0.7417], ["O", 0.9934, 0.6983, 0.4837], ["O", 0.346, 0.6683, 0.3679], ["Y", 0.3193, 0.6571, 0.5597], ["Y", 0.0672, 0.7909, 0.6831], ["Y", 0.0257, 0.8822, 0.3625], ["O", 0.6834, 0.589, 0.0405], ["O", 0.9716, 0.3055, 0.1635], ["O", 0.3081, 0.3247, 0.1977], ["O", 0.3445, 0.0374, 0.4746], ["Ga", 0.4745, 0.3884, 0.5655], ["Y", 0.4914, 0.2669, 0.1013], ["Y", 0.1006, 0.6827, 0.0595], ["Y", 0.8188, 0.7223, 0.908], ["O", 0.3379, 0.4071, 0.4528], ["O", 0.8723, 0.177, 0.5481], ["O", 0.1896, 0.5423, 0.6672], ["O", 0.1049, 0.6578, 0.2582], ["O", 0.5073, 0.5627, 0.5242], ["O", 0.3879, 0.0859, 0.187], ["O", 0.389, 0.3801, 0.7104], ["O", 0.7487, 0.1459, 0.8027], ["O", 0.5928, 0.4339, 0.3204], ["Y", 0.0404, 0.499, 0.8237], ["Ga", 0.4928, 0.5744, 0.3471], ["Ga", 0.2823, 0.9889, 0.1029], ["Y", 0.674, 0.8409, 0.38], ["O", 0.4728, 0.4408, 0.9624], ["O", 0.868, 0.5221, 0.2983], ["O", 0.5009, 0.8444, 0.512], ["O", 0.6417, 0.9093, 0.7412], ["O", 0.8629, 0.4854, 0.546], ["O", 0.7029, 0.8489, 0.0317], ["Ga", 0.9965, 0.5818, 0.3702], ["Ga", 0.5553, 0.0403, 0.2128], ["O", 0.737, 0.7076, 0.534], ["Ga", 0.8353, 0.8866, 0.1235], ["Y", 0.8124, 0.3242, 0.663], ["Y", 0.0416, 0.964, 0.9312], ["Y", 0.5439, 0.7438, 0.1101], ["O", 0.6636, 0.6447, 0.8109], ["O", 0.4298, 0.9123, 0.0156], ["O", 0.7125, 0.0209, 0.2793], ["O", 0.0868, 0.4421, 0.4073]]}, "run_times": ["r²SCAN and HSE06 on the channel's crystal in our DFT code (8 atoms): 52 s on 16 vCPUs (AMD EPYC).", "melt, quench and vibrations of the glass with PET-MAD, 6 runs (100 atoms): 1,458 to 2,044 s each on 4 vCPUs (AMD EPYC).", "r²SCAN relaxation of the glass in our DFT code, 6 runs (100 atoms): 153 to 437 s each on 16 vCPUs (AMD EPYC, Intel Xeon).", "levels of the glass in our DFT code, once with HSE06 and twice with dielectric-dependent PBE0, 6 runs (100 atoms): 248 to 917 s each on 16 vCPUs (AMD EPYC, Intel Xeon).", "melt and quench of the insulator on the channel with PET-MAD, 10 runs (250 atoms): 782 to 4,488 s each on 16 vCPUs (AMD EPYC, Intel Xeon).", "r²SCAN relaxation of the stack in our DFT code, 10 runs (250 atoms): 292 to 782 s each on 16 vCPUs (AMD EPYC, Intel Xeon)."]}